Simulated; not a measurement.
{"formula": "YTi4Ir5", "space_group": "P4/mmm", "property": "relaxed structure and formation energy", "method": {"name": "r²SCAN", "program": "dft", "known_error": "On alloys and other crystals with few anions or none in our tests, it missed measured formation enthalpies by 0.05 eV per atom and volumes by 1.5% on average. Its competing phases and elements may have used any of our builds. Put on one zero, their energies agreed within 0.13 meV per atom in nine of ten, but about one magnetic run in fifty ended in another state."}, "notes": ["A learned potential took the relaxation's first steps, and DFT finished it. No distortion of lower symmetry was looked for, except any that an order of spins or orbitals brings, so the crystal may be unstable against one.", "The values with spin–orbit coupling rest on a further run, with no atom moved and the spins started along c. All the others leave it out.", "The hull is built from a list of measured and predicted phases of these elements, in the same method. Most of those were relaxed by a learned potential and then loosely by DFT, which in a few left the potential's cell as it was.", "In our tests the cohesive energies of 22 transition metals missed by 0.4 eV per atom on average, and a compound carries its elements' errors in proportion.", "The states at the Fermi level are averaged over about 0.1 eV.", "A label such as Ti1 counts that element's sites, in the structure's order.", "The formation energy is relative to hcp Y (ferromagnetic in r²SCAN, unlike the real metal; the moments lower that metal by about 40 meV per Y atom), ω-Ti (lower in r²SCAN than its usual form) and fcc Ir.", "Our list of phases has no other structure of this formula, so none was compared."], "caution": "Some of these results are doubtful; see the notes after them.", "values": {"formation_energy_eV_per_atom": -0.901, "energy_above_hull_meV_per_atom": 62, "cohesive_energy_eV_per_atom": 6.75, "band_gap_eV": 0.0, "states_at_fermi_level_per_eV_per_atom": 0.81, "unenhanced_sommerfeld_coefficient_mJ_per_K2_per_mol_of_atoms": 1.92, "density_g_per_cm3": 12.97, "volume_Å3_per_atom": 15.9, "magnetic_order": "ferromagnetic", "kind_of_order_is_decided_in_this_method": false, "net_moment_μB_per_formula_unit": 0.34, "formation_energy_with_spin_orbit_eV_per_atom": -0.895, "band_gap_with_spin_orbit_eV": 0.0, "dimensions_of_bonding": 3, "is_polar": false, "nearest_neighbours_Å": {"Ti–Ir": 2.6, "Y–Ir": 3.09}, "neighbours": {"Y": "8 Ir at 3.09 Å, 4 Y at 3.10 Å and 2 Ti at 3.59 Å", "Ti1": "8 Ir (4 at 2.60 and 4 at 2.74 Å), 5 Ti (4 at 3.10 and 1 at 3.16 Å) and 1 Y at 3.59 Å", "Ti2": "8 Ir (4 at 2.66 and 4 at 2.68 Å) and 6 Ti (1 at 3.09, 4 at 3.10 and 1 at 3.16 Å)", "Ir1": "8 Ti at 2.68 Å and 6 Ir (2 at 3.05 and 4 at 3.10 Å)", "Ir2": "4 Ti at 2.60 Å, 5 Ir (1 at 3.06 and 4 at 3.10 Å) and 4 Y at 3.09 Å", "Ir3": "8 Ti (4 at 2.66 and 4 at 2.74 Å) and 6 Ir (1 at 3.05, 1 at 3.06 and 4 at 3.10 Å)"}, "lowest_mixture_of_other_formulas": [{"formula": "TiIr", "space_group": "Cmmm", "share_of_atoms": 0.7, "formation_energy_eV_per_atom": -0.957, "structure_is_from": "OQMD"}, {"formula": "Y2TiIr3", "space_group": "P6_3/mmc", "share_of_atoms": 0.3, "formation_energy_eV_per_atom": -0.98, "structure_is_by_analogy": true}], "energy_above_that_mixture_meV_per_atom": 62}, "structure": {"cell": {"a": 3.096, "c": 16.588}, "sites": [["Y", "1a", 0, 0, 0], ["Ti", "2g", 0, 0, 0.2164], ["Ti", "2g", 0, 0, 0.4069], ["Ir", "1d", 0.5, 0.5, 0.5], ["Ir", "2h", 0.5, 0.5, 0.1318], ["Ir", "2h", 0.5, 0.5, 0.3159]], "relaxed_in": "r²SCAN", "before_relaxation": {"source": "a calculated one from the Alexandria database", "space_group": "P4/mmm", "cell": {"a": 3.119, "c": 16.618}, "sites": [["Y", "1a", 0, 0, 0], ["Ti", "2g", 0, 0, 0.2174], ["Ti", "2g", 0, 0, 0.407], ["Ir", "1d", 0.5, 0.5, 0.5], ["Ir", "2h", 0.5, 0.5, 0.1318], ["Ir", "2h", 0.5, 0.5, 0.3164]]}}, "notes_on_the_results": {"notes": ["The magnetic order is undecided, since the lowest states are too close to rank with confidence. DFT often gives a metal weak moments that the real one lacks, so this one's may not be real.", "Its states at the Fermi level have no value with spin–orbit coupling, since the ground state and the further runs with it and without it don't all have the same net moment, which may or may not be the coupling's doing.", "Spin–orbit coupling takes its largest spin moment from 0.25 to 0.16 μB."]}, "run_times": {"relaxation_and_ground_state": ["The learned potential PET-MAD, first guess at the structure, which DFT may not use (10 atoms): 9 s on 4 vCPUs (Intel Xeon).", "r²SCAN single point, 10 runs (10 atoms): from 9 s (50 k-points, spin-polarised) to 1.8 min (512 k-points, spin-polarised) on 4 vCPUs, summing to 6.5 min.", "r²SCAN single point, 12 runs (20 atoms, spin-polarised): from 9 s to 83 s (both of those: 128 k-points, light settings) on 16 vCPUs, summing to 8.3 min.", "r²SCAN relaxation, 2 runs (10 atoms, 288 k-points, spin-polarised, 5 steps): 28 to 29 s each on 16 vCPUs (Intel Xeon).", "r²SCAN single point with band energies (10 atoms, 512 k-points, bands at 162 k-points, spin-polarised): 36 s on 16 vCPUs (Intel Xeon).", "r²SCAN single point with density of states (10 atoms, 162 k-points, 1,296-point k-mesh for the density of states, spin-polarised): 10 s on 16 vCPUs (AMD EPYC).", "r²SCAN+SOC single point with density of states (10 atoms, 162 k-points, 1,296-point k-mesh for the density of states): 34 s on 16 vCPUs (AMD EPYC).", "Together these used 3.3 vCPU-hours."]}}